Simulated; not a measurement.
{"formula": "PdS", "space_group": "P4_2/m", "property": "point defect", "of": {"defect": "interstitial Cu"}, "method": {"name": "r²SCAN supercell at one k-point, searched from several starting structures in PBEsol, corrected for its size, and set against HSE06's band edges", "program": "VASP 6.6.1, with our DFT code for the band edges and the permittivity, and pydefect 0.10.1 for the correction", "known_error": "This sort of defect wasn't checked systematically, but donors' levels deeper than 0.1 eV were 0.4 eV from measured ones on average, and anion vacancies' 0.6 eV; formation energies were 0.5 eV off for Schottky and Frenkel pairs, nearly all in halides, and a like calculation of neutral oxygen vacancies was 0.8 eV off."}, "notes": ["Only its likeliest places were calculated, so a lower one may have been missed. Only the nearest neighbours are listed, so longer bonds may be left out."], "caution": "Some of these results are doubtful; see the notes after them.", "structure": {"cell": {"a": 6.474, "c": 6.636}, "sites": [["Pd", "2c", 0, 0.5, 0], ["Pd", "2e", 0, 0, 0.25], ["Pd", "4j", 0.4681, 0.2573, 0], ["S", "8k", 0.193, 0.3079, 0.2287]], "relaxed_in": "r²SCAN", "starting_structure": "a measured one from the Crystallography Open Database"}, "values": {"host_band_gap_eV": 0.85, "stable_charges": [1, 0], "transition_levels": [{"charges": "+1/0", "above_valence_band_eV": 0.83, "below_conduction_band_eV": 0.02, "kind": "shallow donor"}], "formation_energy_with_fermi_level_at_valence_band_top_eV": {"+1": -0.16, "0": 0.67}, "formation_energy_with_fermi_level_in_mid_gap_eV": 0.26, "growth_for_these_energies": {"favours_the_defect": "most", "chemical_potentials_from_elements_at_0_K_eV": {"Cu": -0.03}, "in_equilibrium_with": ["solid PdCu₃ from the Materials Project", "solid Cu₃S₂ (structure by analogy)"]}}, "ground_state": {"method": "r²SCAN", "program": "our DFT code", "energy_above_hull_meV_per_atom": 0, "magnetic_order": "none"}, "notes_on_the_results": {"notes": ["Charges from +3 to −1 were calculated, in a supercell of 64 atoms whose images lie 11.3 Å apart. There, at one mean-value k-point, away from Γ, VASP relaxed twelve defect structures with PBEsol, and then, with r²SCAN, the best at each charge that the defect held. A relaxation stops, often at its first step in the second functional, once it is predicted to gain under 4 meV more in the first or 8 meV in the second, and that gain is counted. One that runs out of steps may have up to 50 meV left. The size correction (after Kumagai and Oba) uses a static permittivity of 18 to 20 by axis, from our DFT code's perturbation theory with r²SCAN. That functional gives this crystal a direct gap of only 0.29 eV, so the permittivity is a rough one, from a coarse k-mesh that avoids the points of high symmetry.", "Aligned by the mean electrostatic potential, HSE06's valence-band top lies 0.56 eV below r²SCAN's, and its conduction-band bottom 0.14 eV above r²SCAN's, whose gap is 0.15 eV with the supercell's settings. Unless it is said below, a deep level stays put while those edges move, so its depth changes by that edge's shift.", "The level (+1/0) is shallow: no deeper state of its electron was found by a search that began in PBEsol, and a hydrogen-like model with a calculated band mass of 0.41 free-electron masses binds it by roughly 0.016 eV.", "At a charge of +1, it has 2 S at 2.18 Å and 3 Pd at 2.44 to 2.53 Å.", "From its element at 0 K, whatever else that would form, it costs 0.03 eV less.", "Where Cu has a partly filled d or f shell, its levels are less sure, since r²SCAN misplaces such a shell. This method can miss carriers that trap themselves on low-spin Co in its oxides, so it may miss one on Pd here, and a shallow level may in truth be deep.", "With the Fermi level at the valence-band top, the formation energy is 1.35 eV at a charge of +3 and 0.98 eV at +2. By these runs those charges are never stable, and in a larger cell the defect may not keep them.", "With the Fermi level less than 0.16 eV above the valence-band top its energy is below zero, so it would form until it had pushed the Fermi level back.", "The remaining notes are on the crystal's structure and ground state.", "In r²SCAN, a gap as narrow as this crystal's is often half the real one, or less."]}, "run_times": {"this_property": ["Our DFT code, r²SCAN single point (16 atoms, 36 k-points): 7 s on 4 vCPUs (Intel Xeon 6975P-C).", "Our DFT code, HSE06 single point with band energies (16 atoms, 54 k-points, bands at 4 k-points): 82 s on 16 vCPUs (AMD EPYC).", "Our DFT code, HSE06 single point (16 atoms, 54 k-points): 77 s on 16 vCPUs (Intel Xeon).", "Our DFT code, r²SCAN single point with band energies (16 atoms, 5×5×5 k-mesh, bands at 4 k-points): 16 s on 4 vCPUs (Intel Xeon Platinum 8488C).", "Our DFT code, r²SCAN DFPT permittivity and Born charges with their ground state (16 atoms, 32 k-points): 11 min on 4 vCPUs (Intel Xeon Platinum 8488C).", "Our DFT code, r²SCAN DFPT Γ-point phonons with their ground state (16 atoms, 32 k-points): 68 min on 4 vCPUs (Intel Xeon Platinum 8259CL).", "pydefect, finite-size charge corrections, 14 runs: 1 to 3 s each on 4 vCPUs, summing to 32 s.", "Its runs, timed or not, include those on the perfect crystal, and any on an element, but not those behind its hull of competing phases."]}}